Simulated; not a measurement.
{"formula": "LuBiO4", "space_group": "C2/c", "property": "dielectric response", "method": {"name": "r²SCAN perturbation theory, at 0 K", "program": "dft", "known_error": "In our tests of r²SCAN on salts of Pb or Bi, without spin–orbit coupling, the static permittivity was typically 17% from the measured one and up to 68% (12 crystals), and no electronic permittivity under 10 was compared with a measurement."}, "notes": ["The indices and the reflectance, at normal incidence, hold well below the gap and above the vibrations, and the polarisability is by Clausius and Mossotti's relation. A single permittivity is a mean over directions, and the single index and the reflectance follow from the mean electronic permittivity. The principal indices are listed lowest first, and the birefringence is their spread.", "Tensors have x along a and y in the plane of a and b, and a Born tensor is that of the atom at its site's listed position, with a row for each direction of the field. An element's sites are numbered in the structure's order.", "The listed frequencies are harmonic, at Γ and transverse, with each degenerate set given once. Stability away from Γ wasn't calculated."], "caution": "Some of these results are doubtful; see the notes after them.", "values": {"static_permittivity": 21.9, "electronic_permittivity": 5.92, "ionic_permittivity": 16.0, "refractive_index": 2.43, "principal_refractive_indices": [2.368, 2.373, 2.552], "birefringence": 0.184, "reflectance_below_the_gap": 0.174, "electronic_polarisability_Å3_per_formula_unit": 11.3, "static_permittivity_tensor": [[25.0, 0, -2.8], [0, 17.9, 0], [-2.8, 0, 22.9]], "electronic_permittivity_tensor": [[6.23, 0, -0.41], [0, 5.61, 0], [-0.41, 0, 5.92]], "born_charges_e": [{"site": "Lu", "mean": 4.04, "tensor": [[4.27, 0, -0.02], [0, 3.64, 0], [0.52, 0, 4.21]]}, {"site": "Bi", "mean": 4.86, "tensor": [[4.86, 0, -0.23], [0, 5.21, 0], [-0.96, 0, 4.52]]}, {"site": "O1", "mean": -2.18, "tensor": [[-2.53, 0.11, 0.1], [0.29, -2.22, -0.43], [0.06, -0.25, -1.78]]}, {"site": "O2", "mean": -2.27, "tensor": [[-2.04, 0.17, 0.03], [0.19, -2.21, -0.07], [0.16, -0.12, -2.58]]}], "infrared_active_frequencies_cm-1": [103, 119, 133, 165, 195, 212, 250, 361, 371, 378, 489, 535, 575, 581, 607], "permittivity_that_each_adds": [0.45, 2.6, 3.77, 0.95, 2.48, 2.06, 0.3, 0.86, 1.17, 0.28, 0.65, 0.0, 0.34, 0.06, 0.05], "other_optical_frequencies_cm-1": [84, 98, 113, 148, 170, 182, 200, 298, 300, 300, 358, 388, 448, 466, 562, 616, 636, 642], "highest_polar_longitudinal_frequency_cm-1": 639}, "structure": {"cell": {"a": 7.169, "b": 10.979, "c": 5.201, "beta": 131.8}, "sites": [["Lu", "4e", 0, 0.134, 0.25], ["Bi", "4e", 0, 0.6065, 0.25], ["O", "8f", 0.1824, 0.2807, 0.672], ["O", "8f", 0.248, 0.0279, 0.761]], "relaxed_in": "r²SCAN", "starting_structure": "a calculated one from the Open Quantum Materials Database"}, "ground_state": {"method": "r²SCAN", "program": "dft", "energy_above_hull_meV_per_atom": 0, "magnetic_order": "none"}, "notes_on_the_results": {"notes": ["The k-mesh may be coarse for the vibrations. It wasn't refined further, since a small error in their forces would change the static permittivity by under 4%.", "The least direct gap is only 1.06 eV in r²SCAN, whose gaps are usually too narrow, and spin–orbit coupling is left out, so the electronic permittivity and the figures that follow from it may be far off.", "Of the 16.0 that the ions add to the mean permittivity, 3.77 comes from the vibration at 133 cm⁻¹ (kinetic energy 75% O and 23% Lu), 2.60 from that at 119 cm⁻¹ (51% O, 34% Bi and 16% Lu) and 2.48 from that at 195 cm⁻¹ (51% O, 25% Bi and 25% Lu). The lowest vibration that adds 0.1 or more is at 103 cm⁻¹ (45% Bi, 44% Lu and 11% O), and adds 0.45. The polar vibrations' mean frequency, weighted by what each adds and taken over inverse squares, is 162 cm⁻¹.", "The lowest optical vibration's kinetic energy is 51% Bi, 39% Lu and 11% O, and the highest one's 97% O.", "The structure's symmetry forbids piezoelectricity.", "The remaining notes are on the crystal's structure and ground state.", "At its size, the gap in r²SCAN is typically 20 to 40% too narrow, by our tests, and can be under half the real one."]}, "run_times": {"this_property": ["r²SCAN DFPT Γ-point phonons, permittivity and Born charges with their ground state (12 atoms, 144 k-points, further k-points of its own for the field's response): 2.1 min on 16 vCPUs (AMD EPYC)."]}}